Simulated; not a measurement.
{"formula": "BaTe2", "space_group": "I4/mcm", "property": "barrier to an ion's migration", "of": {"ion": "Ba", "charge": 2, "mechanism": "vacancy", "path": "the easiest that leads in all three directions"}, "method": {"name": "r²SCAN+rVV10 in a supercell, on paths from nudged elastic bands in the learned potential PET-MAD", "program": "The DFT code, with UPET 0.3.1 and ASE 3.30 for the paths", "known_error": "For doubly charged ions in crystals without moments we have compared only four barriers with measurements, which plain r²SCAN missed by 0.1 to 0.3 eV, three of them too low."}, "notes": ["The barrier is the least energy, above the lowest form of one isolated vacancy, at which the hops that were found join into one network in three directions. The energy to make the vacancy, its binding to other defects, and zero-point motion are left out.", "The supercell has 48 atoms and repeats every 13.5 Å, with the crystal's lattice held. The vacancy is made by removing Ba²⁺, against a uniform background charge, so no polaron goes with it.", "The potential's own figures and the size corrections come from structures that the learned potential PET-MAD relaxed and DFT didn't. The potential was trained on r²SCAN, and has no notion of charge.", "Each energy has its own size correction, for the strain between the defect and its periodic copies, which the potential finds in a cell of 288 atoms. By a sum over point charges, the charge's interaction with its copies makes the barrier too high by about 0.6 eV divided by the static permittivity, which wasn't calculated.", "The search follows a limited number of forms and hops, and can miss a lower path.", "Fixed settings of the search for hops, unless a run says otherwise: BFGS relaxes the defect's forms to 0.015 eV/Å or for 150 steps, whichever comes first. Each hop is first relaxed halfway along, in up to 5 of the roomiest ways past the atoms in between. Only hops that may bear on a barrier, and a few more, get a band, by one of those ways. Another way gets one only if its middle lies below that band's top, so a lower way can be missed. A band starts with 5 to 9 images between its ends, and has springs of 1 eV/Å² and the improved tangent. FIRE moves it to 0.3 eV/Å or for 25 steps, and then, with its top image climbing and looser limits for the others, to 0.04 eV/Å or for 80 steps. A band that passes a resting place is split there. A top image that hasn't settled is then moved on its own, by BFGS. A hop is given up if its ends relax to other places, if over 0.12 eV/Å is left on its top image, or if an atom jumps over 2.2 Å between images. In a larger cell BFGS relaxes each form and saddle to 0.01 eV/Å or for 110 steps, with a saddle kept from moving along its unstable mode, or along its band if none is found. It counts as lost there if its fastest atom's distance to one of its 4 nearest neighbours changes by over 0.3 Å. Any band still running 120 minutes into the search is stopped, and so is any relaxation at 180 minutes.", "Fixed settings of the denser bands in PET-MAD: up to 12 hops that still have no saddle, and may decide the easiest path or the barrier that was asked for, get such bands from two starts, and keep the lower. Those have 7 to 35 images between their ends, whatever number the run has set, and springs of 5 eV/Å². FIRE moves them whole for up to 250 steps, and only then do their top images climb, by BFGS. They are given up 220 minutes into the search, and in this potential the search's other two limits on time are 180 minutes longer than usual.", "Fixed settings of DFT's correction of a hop: it takes up to 10 quasi-Newton steps, which start from the potential's force constants and move no atom over 0.2 Å. They end once the next is predicted to change the energy by under 0.02 eV, or 0.06 after the last that is allowed, and that change is added. A saddle whose first forces reach 0.15 eV/Å (rms) is also tested by a step off it, if any step is left.", "The values leave out spin–orbit coupling.", "The remaining notes are on the crystal's structure and ground state.", "Without spin–orbit coupling, a narrow gap in r²SCAN+rVV10 of a compound of Sb, Te, Hg or Tl can be too wide as well as too narrow."], "caution": "Some of these results are doubtful; see the notes after them.", "values": {"barrier_in_all_three_directions_eV": 1.23, "hops_calculated_in_DFT": [{"between": "two Ba sites", "length_Å": 5.09, "direction": "along ⟨110⟩", "saddle_above_the_lowest_form_eV": 0.91}, {"between": "two Ba sites", "length_Å": 4.46, "direction": "along c", "saddle_above_the_lowest_form_eV": 1.23}], "neighbours_of_the_moving_ion": {"at_the_limiting_saddle": "4 Te at 3.36 Å", "nearest_other_atom_there": "Te at 4.72 Å", "nearest_Te_there_had_they_not_moved": "2.80 Å", "nearest_Te_when_it_is_on_its_lattice_site": "8 at 3.58 Å"}, "size_correction_in_the_barrier_eV": 0.18, "by_the_learned_potential_alone": {"barrier_in_all_three_directions_eV": 1.53, "energies_along_the_limiting_hop_without_size_correction_eV": [0.0, 0.1, 0.45, 1.07, 1.35, 1.08, 0.47, 0.1, 0.0], "limiting_hop_bows_by_Å": 0.0}}, "structure": {"cell": {"a": 7.204, "c": 8.925}, "sites": [["Ba", "4a", 0, 0, 0.25], ["Te", "8h", 0.1368, 0.6368, 0]], "relaxed_in": "r²SCAN+rVV10", "starting_structure": "a calculated one from the Materials Project"}, "ground_state": {"method": "r²SCAN+rVV10", "program": "dft", "energy_above_hull_meV_per_atom": 0, "magnetic_order": "none"}, "notes_on_the_results": {"notes": ["On the potential's vacancy and saddle, r²SCAN+rVV10 found forces of 0.06 eV/Å (rms). Relaxing them in r²SCAN+rVV10 moved atoms by up to 0.09 Å. That took 1 step for the vacancy and 1 step for the saddle.", "Of 4 candidate hops, the potential has a finished band for 2. Those with no finished band include one of 7.20 Å along a, whose roughly relaxed middle lies at 3.46 eV.", "The easiest path, which crosses the crystal in the ab plane, takes 0.91 eV, by a calculation that rests partly on structures which only the potential relaxed.", "To the potential this lattice is squeezed, with a mean pressure of 0.7 GPa, which can shift its own values.", "In the supercell the potential has 1.03 eV for the saddle that limits its own easiest path, and on the same structures, with no atom moved, a second potential, PET-OMat, has 0.84 eV.", "The remaining notes are on the crystal's structure and ground state.", "Learned potentials relaxed some other structures of this formula and put them higher, and DFT didn't calculate them, so one may still be lower."]}, "run_times": {"this_property": ["The learned potential PET-MAD, relaxations and nudged elastic bands for a vacancy's hops, then single points of the smaller cell in PET-OMat (47 atoms, at least 2 paths, minima and saddles relaxed again with 287 atoms): 1.8 min on 16 vCPUs (AMD EPYC).", "The learned potential PET-MAD, finite-difference Hessian to precondition DFT's steps, 3 runs (47 atoms): 26 to 34 s each on 4 vCPUs, summing to 91 s.", "r²SCAN+rVV10 single point, 4 runs (47 atoms, 4 k-points, charged cell): 40 to 45 s each on 4 vCPUs, summing to 2.9 min.", "r²SCAN+rVV10 single point, 2 runs (47 atoms, 4 k-points, charged cell): 15 s each on 16 vCPUs (AMD EPYC).", "Together these used 55 vCPU-minutes."]}}